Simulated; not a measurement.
{"material": "amorphous Sc₀.₅Si₀.₅O₁.₀₇N₀.₄₆ on GaN", "family": "amorphous insulators on GaN and silicon carbide", "design": {"channel": "GaN", "host": "Si", "guest": "Sc", "share": 0.5, "nitrogen": 0.3}, "what": "one periodic stack of amorphous Sc₀.₅Si₀.₅O₁.₀₇N₀.₄₆ and GaN(0001), with two interfaces", "formula": "Ga120Sc24H18N144O57Si24", "method": "Quenched from the melt with the learned potential PET-MAD, and partly relaxed in r²SCAN with the channel's inner planes held. The barriers use this stack's line-up, HSE06 edges for the channel, and dielectric-dependent PBE0 edges for the vibrating glass. The channel is two mirrored halves, whose backs are capped with hydrogen and face each other across a gap.", "check_against_measurements": {"summary": "Barriers for holes were compared with 18 photoemission values from three groups, mostly of simple oxides on GaN. A change of insulator within one group's values was 0.63 eV off, against 1.03 eV for predicting no change, but among the metal oxides alone it was hardly better than predicting no change. Barriers for electrons failed the same check (1.6 eV off, no better than no change), and oxynitrides, the interface's own dipole and the other properties are unchecked.", "properties": {"barrier for holes": {"bar": "missed, with an error in a change of 0.63 eV, where 0.5 was allowed and predicting no change gives 1.03", "least_change_taken_as_resolved": "0.65 eV"}}, "failed": {"barrier for electrons": "an error in a change of 1.63 eV, against a bar of 0.50 and 1.60 for predicting no change"}}, "known_limit": "Against 12 measured cases on GaN and SiC, ten of this method's conduction edges were within about 0.8 eV, as often high as low. MgO's was about 3 eV too low, and that of an oxide of Al and Ti 1.5 eV too high. So a change in the barrier for electrons between insulators was no better than predicting none.", "caveats": ["By our own rule, a cell is partly crystallised if its cations' strongest Bragg peak is over half a perfect crystal's. Glassy ones have 0.15 to 0.4 of it, and some lie between.", "The hybrid's gaps of these glasses can miss those of real films by about 2 eV either way. Silica's is 9.9 eV against a measured 8.9 (Afanas'ev and Stesmans, 2000), and MgO's barriers on GaN are 2.3 eV for holes and 0.1 for electrons, against a measured 1.2 and 2.8 (Supardan and colleagues, 2019)."], "against_photoemission": "This very pair wasn't compared. In the check's SiO₂ on GaN, the barrier for holes is within 0.1 eV of the median of 2 series of measurements (whose values span 1.2 eV). Nitrogen moves the valence edge, and this design may miss by another amount.", "quench_ps": 13.8, "partly_crystallised": false, "strongest_bragg_peak_of_the_cations": 0.271, "barriers_ev": {"electrons": 1.726, "holes": 0.742}, "r2scan_gap_at_one_k_point_ev": 1.908, "largest_force_left_ev_angstrom": 0.062, "structure_from_learned_potential": {"lattice_angstrom": [[9.567, 5.524, 0.0], [-9.567, 5.524, 0.0], [0.0, 0.0, 46.623]], "sites_fractional": [["Ga", 0.0039, 0.5074, 0.6041], ["Ga", 0.1656, 0.8391, 0.6004], ["Ga", 0.9978, 0.0044, 0.604], ["Ga", 0.164, 0.3308, 0.6022], ["Ga", 0.3345, 0.6683, 0.6021], ["Ga", 0.3352, 0.1686, 0.6038], ["Ga", 0.5024, 0.5006, 0.6004], ["Ga", 0.6705, 0.8412, 0.5989], ["Ga", 0.4947, 0.9983, 0.5999], ["Ga", 0.6674, 0.3346, 0.6022], ["Ga", 0.8321, 0.6673, 0.604], ["Ga", 0.8352, 0.1733, 0.598], ["N", 0.1697, 0.6717, 0.5888], ["N", 0.3317, 0.0023, 0.5866], ["N", 0.1666, 0.1659, 0.589], ["N", 0.3331, 0.5001, 0.5892], ["N", 0.4981, 0.8321, 0.5875], ["N", 0.5001, 0.3339, 0.5877], ["N", 0.6673, 0.671, 0.5881], ["N", 0.8375, 0.0067, 0.5862], ["N", 0.6629, 0.1658, 0.5878], ["N", 0.837, 0.5028, 0.5881], ["N", 0.996, 0.8364, 0.5893], ["N", 0.0038, 0.3416, 0.5879], ["Ga", 0.1665, 0.6669, 0.5465], ["Ga", 0.3327, 0.0007, 0.5456], ["Ga", 0.1668, 0.166, 0.5469], ["Ga", 0.3333, 0.4999, 0.5465], ["Ga", 0.4991, 0.8327, 0.5457], ["Ga", 0.4998, 0.3325, 0.5462], ["Ga", 0.6675, 0.6669, 0.5461], ["Ga", 0.8351, 0.0009, 0.5452], ["Ga", 0.6655, 0.1668, 0.5457], ["Ga", 0.8343, 0.5004, 0.5467], ["Ga", 0.9985, 0.8336, 0.5468], ["Ga", 0.0014, 0.3357, 0.546], ["N", 0.0, 0.5, 0.5324], ["N", 0.1667, 0.8333, 0.5324], ["N", 0.0, 0.0, 0.5324], ["N", 0.1667, 0.3333, 0.5324], ["N", 0.3333, 0.6667, 0.5324], ["N", 0.3333, 0.1667, 0.5324], ["N", 0.5, 0.5, 0.5324], ["N", 0.6667, 0.8333, 0.5324], ["N", 0.5, 0.0, 0.5324], ["N", 0.6667, 0.3333, 0.5324], ["N", 0.8333, 0.6667, 0.5324], ["N", 0.8333, 0.1667, 0.5324], ["Ga", 0.0, 0.5, 0.4904], ["Ga", 0.1667, 0.8333, 0.4904], ["Ga", 0.0, 0.0, 0.4904], ["Ga", 0.1667, 0.3333, 0.4904], ["Ga", 0.3333, 0.6667, 0.4904], ["Ga", 0.3333, 0.1667, 0.4904], ["Ga", 0.5, 0.5, 0.4904], ["Ga", 0.6667, 0.8333, 0.4904], ["Ga", 0.5, 0.0, 0.4904], ["Ga", 0.6667, 0.3333, 0.4904], ["Ga", 0.8333, 0.6667, 0.4904], ["Ga", 0.8333, 0.1667, 0.4904], ["N", 0.1667, 0.6667, 0.4767], ["N", 0.3333, 1.0, 0.4767], ["N", 0.1667, 0.1667, 0.4767], ["N", 0.3333, 0.5, 0.4767], ["N", 0.5, 0.8333, 0.4767], ["N", 0.5, 0.3333, 0.4767], ["N", 0.6667, 0.6667, 0.4767], ["N", 0.8333, 1.0, 0.4767], ["N", 0.6667, 0.1667, 0.4767], ["N", 0.8333, 0.5, 0.4767], ["N", 0.0, 0.8333, 0.4767], ["N", 1.0, 0.3333, 0.4767], ["Ga", 0.1667, 0.6667, 0.4347], ["Ga", 0.3333, 1.0, 0.4347], ["Ga", 0.1667, 0.1667, 0.4347], ["Ga", 0.3333, 0.5, 0.4347], ["Ga", 0.5, 0.8333, 0.4347], ["Ga", 0.5, 0.3333, 0.4347], ["Ga", 0.6667, 0.6667, 0.4347], ["Ga", 0.8333, 1.0, 0.4347], ["Ga", 0.6667, 0.1667, 0.4347], ["Ga", 0.8333, 0.5, 0.4347], ["Ga", 0.0, 0.8333, 0.4347], ["Ga", 1.0, 0.3333, 0.4347], ["N", 0.0, 0.5, 0.4209], ["N", 0.1667, 0.8333, 0.4209], ["N", 0.0, 0.0, 0.4209], ["N", 0.1667, 0.3333, 0.4209], ["N", 0.3333, 0.6667, 0.4209], ["N", 0.3333, 0.1667, 0.4209], ["N", 0.5, 0.5, 0.4209], ["N", 0.6667, 0.8333, 0.4209], ["N", 0.5, 0.0, 0.4209], ["N", 0.6667, 0.3333, 0.4209], ["N", 0.8333, 0.6667, 0.4209], ["N", 0.8333, 0.1667, 0.4209], ["Ga", 0.0, 0.5, 0.379], ["Ga", 0.1667, 0.8333, 0.379], ["Ga", 0.0, 0.0, 0.379], ["Ga", 0.1667, 0.3333, 0.379], ["Ga", 0.3333, 0.6667, 0.379], ["Ga", 0.3333, 0.1667, 0.379], ["Ga", 0.5, 0.5, 0.379], ["Ga", 0.6667, 0.8333, 0.379], ["Ga", 0.5, 0.0, 0.379], ["Ga", 0.6667, 0.3333, 0.379], ["Ga", 0.8333, 0.6667, 0.379], ["Ga", 0.8333, 0.1667, 0.379], ["N", 0.1667, 0.6667, 0.3652], ["N", 0.3333, 1.0, 0.3652], ["N", 0.1667, 0.1667, 0.3652], ["N", 0.3333, 0.5, 0.3652], ["N", 0.5, 0.8333, 0.3652], ["N", 0.5, 0.3333, 0.3652], ["N", 0.6667, 0.6667, 0.3652], ["N", 0.8333, 1.0, 0.3652], ["N", 0.6667, 0.1667, 0.3652], ["N", 0.8333, 0.5, 0.3652], ["N", 0.0, 0.8333, 0.3652], ["N", 1.0, 0.3333, 0.3652], ["H", 0.3333, 1.0, 0.3434], ["H", 0.1667, 0.1667, 0.3434], ["H", 0.3333, 0.5, 0.3434], ["H", 0.5, 0.8333, 0.3434], ["H", 0.6667, 0.6667, 0.3434], ["H", 0.6667, 0.1667, 0.3434], ["H", 0.8333, 0.5, 0.3434], ["H", 0.0, 0.8333, 0.3434], ["H", 1.0, 0.3333, 0.3434], ["Ga", 0.0027, 0.5021, 0.0027], ["Ga", 0.162, 0.8331, 0.9991], ["Ga", 0.0013, 0.9984, 0.9984], ["Ga", 0.1668, 0.3321, 0.9988], ["Ga", 0.3386, 0.6621, 0.0007], ["Ga", 0.3334, 0.1648, 0.9962], ["Ga", 0.4995, 0.4978, 0.9983], ["Ga", 0.6705, 0.8477, 0.9968], ["Ga", 0.5018, 0.9949, 0.0045], ["Ga", 0.6682, 0.3332, 0.0015], ["Ga", 0.8327, 0.6651, 0.0023], ["Ga", 0.8357, 0.1662, 0.004], ["N", 0.1721, 0.6698, 0.0133], ["N", 0.3336, 0.9985, 0.012], ["N", 0.1691, 0.166, 0.0129], ["N", 0.3341, 0.4949, 0.0139], ["N", 0.5002, 0.83, 0.0153], ["N", 0.4999, 0.3318, 0.013], ["N", 0.6647, 0.6716, 0.0108], ["N", 0.8368, 0.9999, 0.0144], ["N", 0.665, 0.1646, 0.0145], ["N", 0.8341, 0.4997, 0.0157], ["N", 0.999, 0.8314, 0.0146], ["N", 0.0029, 0.3356, 0.0155], ["Ga", 0.1681, 0.6678, 0.0556], ["Ga", 0.3321, 0.0003, 0.0553], ["Ga", 0.167, 0.1669, 0.0547], ["Ga", 0.3332, 0.4984, 0.0555], ["Ga", 0.5004, 0.8319, 0.0566], ["Ga", 0.4989, 0.3328, 0.055], ["Ga", 0.6656, 0.6676, 0.0545], ["Ga", 0.8341, 0.9988, 0.0558], ["Ga", 0.6668, 0.1671, 0.0568], ["Ga", 0.8336, 0.5001, 0.0568], ["Ga", 0.0003, 0.834, 0.0559], ["Ga", 0.0017, 0.3342, 0.0566], ["N", 0.0, 0.5, 0.0694], ["N", 0.1667, 0.8333, 0.0694], ["N", 0.0, 0.0, 0.0694], ["N", 0.1667, 0.3333, 0.0694], ["N", 0.3333, 0.6667, 0.0694], ["N", 0.3333, 0.1667, 0.0694], ["N", 0.5, 0.5, 0.0694], ["N", 0.6667, 0.8333, 0.0694], ["N", 0.5, 0.0, 0.0694], ["N", 0.6667, 0.3333, 0.0694], ["N", 0.8333, 0.6667, 0.0694], ["N", 0.8333, 0.1667, 0.0694], ["Ga", 0.0, 0.5, 0.1114], ["Ga", 0.1667, 0.8333, 0.1114], ["Ga", 0.0, 0.0, 0.1114], ["Ga", 0.1667, 0.3333, 0.1114], ["Ga", 0.3333, 0.6667, 0.1114], ["Ga", 0.3333, 0.1667, 0.1114], ["Ga", 0.5, 0.5, 0.1114], ["Ga", 0.6667, 0.8333, 0.1114], ["Ga", 0.5, 0.0, 0.1114], ["Ga", 0.6667, 0.3333, 0.1114], ["Ga", 0.8333, 0.6667, 0.1114], ["Ga", 0.8333, 0.1667, 0.1114], ["N", 0.1667, 0.6667, 0.1251], ["N", 0.3333, 1.0, 0.1251], ["N", 0.1667, 0.1667, 0.1251], ["N", 0.3333, 0.5, 0.1251], ["N", 0.5, 0.8333, 0.1251], ["N", 0.5, 0.3333, 0.1251], ["N", 0.6667, 0.6667, 0.1251], ["N", 0.8333, 1.0, 0.1251], ["N", 0.6667, 0.1667, 0.1251], ["N", 0.8333, 0.5, 0.1251], ["N", 0.0, 0.8333, 0.1251], ["N", 1.0, 0.3333, 0.1251], ["Ga", 0.1667, 0.6667, 0.1671], ["Ga", 0.3333, 1.0, 0.1671], ["Ga", 0.1667, 0.1667, 0.1671], ["Ga", 0.3333, 0.5, 0.1671], ["Ga", 0.5, 0.8333, 0.1671], ["Ga", 0.5, 0.3333, 0.1671], ["Ga", 0.6667, 0.6667, 0.1671], ["Ga", 0.8333, 1.0, 0.1671], ["Ga", 0.6667, 0.1667, 0.1671], ["Ga", 0.8333, 0.5, 0.1671], ["Ga", 0.0, 0.8333, 0.1671], ["Ga", 1.0, 0.3333, 0.1671], ["N", 0.0, 0.5, 0.1808], ["N", 0.1667, 0.8333, 0.1808], ["N", 0.0, 0.0, 0.1808], ["N", 0.1667, 0.3333, 0.1808], ["N", 0.3333, 0.6667, 0.1808], ["N", 0.3333, 0.1667, 0.1808], ["N", 0.5, 0.5, 0.1808], ["N", 0.6667, 0.8333, 0.1808], ["N", 0.5, 0.0, 0.1808], ["N", 0.6667, 0.3333, 0.1808], ["N", 0.8333, 0.6667, 0.1808], ["N", 0.8333, 0.1667, 0.1808], ["Ga", 0.0, 0.5, 0.2228], ["Ga", 0.1667, 0.8333, 0.2228], ["Ga", 0.0, 0.0, 0.2228], ["Ga", 0.1667, 0.3333, 0.2228], ["Ga", 0.3333, 0.6667, 0.2228], ["Ga", 0.3333, 0.1667, 0.2228], ["Ga", 0.5, 0.5, 0.2228], ["Ga", 0.6667, 0.8333, 0.2228], ["Ga", 0.5, 0.0, 0.2228], ["Ga", 0.6667, 0.3333, 0.2228], ["Ga", 0.8333, 0.6667, 0.2228], ["Ga", 0.8333, 0.1667, 0.2228], ["N", 0.1667, 0.6667, 0.2366], ["N", 0.3333, 1.0, 0.2366], ["N", 0.1667, 0.1667, 0.2366], ["N", 0.3333, 0.5, 0.2366], ["N", 0.5, 0.8333, 0.2366], ["N", 0.5, 0.3333, 0.2366], ["N", 0.6667, 0.6667, 0.2366], ["N", 0.8333, 1.0, 0.2366], ["N", 0.6667, 0.1667, 0.2366], ["N", 0.8333, 0.5, 0.2366], ["N", 0.0, 0.8333, 0.2366], ["N", 1.0, 0.3333, 0.2366], ["H", 0.3333, 1.0, 0.2584], ["H", 0.1667, 0.1667, 0.2584], ["H", 0.3333, 0.5, 0.2584], ["H", 0.5, 0.8333, 0.2584], ["H", 0.6667, 0.6667, 0.2584], ["H", 0.6667, 0.1667, 0.2584], ["H", 0.8333, 0.5, 0.2584], ["H", 0.0, 0.8333, 0.2584], ["H", 1.0, 0.3333, 0.2584], ["Si", 0.6318, 0.6827, 0.8166], ["O", 0.1963, 0.6624, 0.85], ["O", 0.0671, 0.3302, 0.7639], ["Sc", 0.9625, 0.8098, 0.9382], ["O", 0.2135, 0.4875, 0.6823], ["O", 0.5882, 0.7389, 0.6816], ["N", 0.6679, 0.4681, 0.7427], ["O", 0.4462, 0.9596, 0.6393], ["O", 0.6238, 0.5768, 0.7916], ["Si", 0.8262, 0.0336, 0.6519], ["O", 0.5277, 0.7468, 0.9152], ["O", 0.4465, 0.5729, 0.7176], ["Si", 0.9997, 0.7343, 0.7989], ["Si", 0.6817, 0.2321, 0.7934], ["Si", 0.3084, 0.8396, 0.7053], ["Sc", 0.7717, 0.0809, 0.9294], ["O", 0.4844, 0.4728, 0.9578], ["N", 0.8142, 0.6475, 0.644], ["O", 0.614, 0.4455, 0.6874], ["Sc", 0.6929, 0.3205, 0.8926], ["Sc", 0.3032, 0.5574, 0.8517], ["Si", 0.2039, 0.969, 0.7995], ["Si", 0.157, 0.319, 0.6753], ["O", 0.9399, 0.0646, 0.9089], ["N", 0.8245, 0.7706, 0.9001], ["O", 0.8535, 0.2007, 0.965], ["Si", 0.5393, 0.7437, 0.7154], ["O", 0.833, 0.1029, 0.7607], ["O", 0.1682, 0.8595, 0.6409], ["O", 0.3127, 0.3331, 0.918], ["N", 0.2314, 0.6169, 0.9039], ["N", 0.1889, 0.4421, 0.8141], ["N", 0.0265, 0.5256, 0.6456], ["Sc", 0.4179, 0.0461, 0.9138], ["N", 0.1712, 0.799, 0.7916], ["O", 0.1551, 0.3151, 0.6411], ["N", 0.3706, 0.9129, 0.8795], ["Si", 0.4961, 0.8136, 0.9444], ["O", 0.8812, 0.6326, 0.777], ["Sc", 0.8439, 0.181, 0.7163], ["O", 0.3394, 0.4317, 0.7686], ["N", 0.0683, 0.3733, 0.8609], ["O", 0.013, 0.2344, 0.6924], ["O", 0.4037, 0.8936, 0.939], ["O", 0.9548, 0.0126, 0.6432], ["O", 0.6108, 0.145, 0.7638], ["O", 0.3024, 0.3252, 0.6859], ["Sc", 0.4566, 0.4213, 0.739], ["N", 0.3539, 0.001, 0.6901], ["Si", 0.2331, 0.7502, 0.881], ["Sc", 0.545, 0.8939, 0.6682], ["N", 0.9831, 0.1571, 0.8135], ["Sc", 0.8854, 0.9517, 0.8265], ["N", 0.1822, 0.7115, 0.6864], ["Si", 0.8369, 0.4904, 0.9504], ["N", 0.1389, 0.3341, 0.9582], ["O", 0.2647, 0.8475, 0.7393], ["O", 0.525, 0.4949, 0.6411], ["Si", 0.1821, 0.0666, 0.8582], ["N", 0.9945, 0.4948, 0.9604], ["O", 0.9638, 0.654, 0.8291], ["O", 0.2116, 0.2349, 0.8503], ["Si", 0.2157, 0.4566, 0.7777], ["Si", 0.9927, 0.3398, 0.9516], ["N", 0.3446, 0.143, 0.643], ["O", 0.859, 0.3034, 0.796], ["Sc", 0.9007, 0.6758, 0.8695], ["O", 0.5347, 0.3313, 0.9147], ["O", 0.6829, 0.9073, 0.6364], ["Si", 0.8913, 0.9367, 0.8862], ["Sc", 0.0063, 0.4844, 0.8311], ["Si", 0.7416, 0.4505, 0.7121], ["Sc", 0.424, 0.232, 0.6815], ["Si", 0.6719, 0.4952, 0.6528], ["O", 0.1317, 0.8115, 0.9594], ["N", 0.6489, 0.9206, 0.9607], ["O", 0.6349, 0.1328, 0.91], ["O", 0.4374, 0.5226, 0.8806], ["O", 0.6468, 0.8147, 0.7414], ["N", 0.363, 0.6646, 0.9605], ["Si", 0.3201, 0.9872, 0.6534], ["Sc", 0.3548, 0.5374, 0.9244], ["O", 0.6778, 0.3768, 0.7968], ["O", 0.6995, 0.3552, 0.9626], ["N", 0.998, 0.979, 0.9588], ["N", 0.2657, 0.031, 0.8323], ["O", 0.0811, 0.7334, 0.8926], ["Si", 0.939, 0.2179, 0.7838], ["Sc", 0.4183, 0.0804, 0.7442], ["O", 0.4354, 0.8546, 0.7785], ["O", 0.2213, 0.6022, 0.7668], ["O", 0.7341, 0.6868, 0.843], ["N", 0.3362, 0.1681, 0.9556], ["Sc", 0.0181, 0.4649, 0.8928], ["N", 0.772, 0.3118, 0.7053], ["Si", 0.7149, 0.5129, 0.7764], ["O", 0.8415, 0.1803, 0.6386], ["Sc", 0.4263, 0.5453, 0.6727], ["O", 0.8406, 0.6336, 0.9623], ["O", 0.3365, 0.6583, 0.6439], ["O", 0.533, 0.2509, 0.8642], ["Sc", 0.6348, 0.9278, 0.7718], ["O", 0.8783, 0.5876, 0.7], ["O", 0.4159, 0.2335, 0.7255], ["Sc", 0.2028, 0.6934, 0.9439], ["Si", 0.106, 0.2891, 0.8348], ["Si", 0.1846, 0.5979, 0.6634], ["O", 0.8397, 0.4962, 0.9157], ["O", 0.8675, 0.4547, 0.8645], ["Sc", 0.6266, 0.7202, 0.8799], ["O", 0.2639, 0.1045, 0.8894], ["N", 0.6783, 0.3502, 0.6425], ["O", 0.2934, 0.0736, 0.7746], ["O", 0.4935, 0.6621, 0.8326], ["Sc", 0.8385, 0.3413, 0.6618], ["Sc", 0.1299, 0.1541, 0.9368], ["Sc", 0.9946, 0.6934, 0.6672], ["O", 0.9348, 0.3007, 0.9185], ["Sc", 0.4031, 0.3206, 0.8799], ["O", 0.7081, 0.8423, 0.8025], ["Sc", 0.4574, 0.0601, 0.8463], ["Si", 0.2743, 0.7678, 0.7694], ["N", 0.0104, 0.9536, 0.8608], ["Si", 0.4304, 0.3256, 0.9406], ["O", 0.7616, 0.9269, 0.8662], ["O", 0.7548, 0.0309, 0.6834], ["O", 0.0212, 0.8964, 0.801], ["O", 0.6145, 0.1182, 0.8186], ["N", 0.4599, 0.8379, 0.709]]}, "structure_after_r2scan": {"lattice_angstrom": [[9.567, 5.524, 0.0], [-9.567, 5.524, 0.0], [0.0, 0.0, 46.623]], "sites_fractional": [["Ga", 0.0033, 0.5052, 0.6041], ["Ga", 0.1647, 0.8369, 0.6002], ["Ga", 0.9966, 0.0023, 0.604], ["Ga", 0.1649, 0.3293, 0.6029], ["Ga", 0.3333, 0.6664, 0.602], ["Ga", 0.3337, 0.1661, 0.6039], ["Ga", 0.5022, 0.4997, 0.6007], ["Ga", 0.669, 0.8411, 0.5997], ["Ga", 0.4944, 0.9959, 0.5993], ["Ga", 0.6655, 0.3322, 0.6027], ["Ga", 0.832, 0.6654, 0.604], ["Ga", 0.8354, 0.1721, 0.598], ["N", 0.1686, 0.6698, 0.5886], ["N", 0.331, 0.0006, 0.5864], ["N", 0.1653, 0.1641, 0.5891], ["N", 0.333, 0.4984, 0.5892], ["N", 0.4973, 0.8299, 0.5872], ["N", 0.4992, 0.3327, 0.588], ["N", 0.6671, 0.6709, 0.5886], ["N", 0.8364, 0.005, 0.5864], ["N", 0.6632, 0.1648, 0.5879], ["N", 0.8355, 0.4998, 0.5883], ["N", 0.9954, 0.835, 0.5892], ["N", 0.0049, 0.34, 0.5881], ["Ga", 0.1665, 0.6667, 0.5465], ["Ga", 0.3326, 0.0006, 0.5455], ["Ga", 0.1665, 0.1657, 0.5471], ["Ga", 0.3331, 0.4994, 0.5466], ["Ga", 0.4993, 0.8324, 0.5456], ["Ga", 0.4996, 0.3323, 0.5464], ["Ga", 0.6674, 0.6671, 0.5464], ["Ga", 0.8347, 0.0006, 0.5453], ["Ga", 0.6658, 0.1671, 0.5458], ["Ga", 0.8341, 0.5001, 0.5468], ["Ga", 0.9985, 0.8336, 0.5468], ["Ga", 0.002, 0.3358, 0.5462], ["N", 0.0, 0.5, 0.5324], ["N", 0.1667, 0.8333, 0.5324], ["N", 0.0, 0.0, 0.5324], ["N", 0.1667, 0.3333, 0.5324], ["N", 0.3333, 0.6667, 0.5324], ["N", 0.3333, 0.1667, 0.5324], ["N", 0.5, 0.5, 0.5324], ["N", 0.6667, 0.8333, 0.5324], ["N", 0.5, 0.0, 0.5324], ["N", 0.6667, 0.3333, 0.5324], ["N", 0.8333, 0.6667, 0.5324], ["N", 0.8333, 0.1667, 0.5324], ["Ga", 0.0, 0.5, 0.4904], ["Ga", 0.1667, 0.8333, 0.4904], ["Ga", 0.0, 0.0, 0.4904], ["Ga", 0.1667, 0.3333, 0.4904], ["Ga", 0.3333, 0.6667, 0.4904], ["Ga", 0.3333, 0.1667, 0.4904], ["Ga", 0.5, 0.5, 0.4904], ["Ga", 0.6667, 0.8333, 0.4904], ["Ga", 0.5, 0.0, 0.4904], ["Ga", 0.6667, 0.3333, 0.4904], ["Ga", 0.8333, 0.6667, 0.4904], ["Ga", 0.8333, 0.1667, 0.4904], ["N", 0.1667, 0.6667, 0.4767], ["N", 0.3333, 1.0, 0.4767], ["N", 0.1667, 0.1667, 0.4767], ["N", 0.3333, 0.5, 0.4767], ["N", 0.5, 0.8333, 0.4767], ["N", 0.5, 0.3333, 0.4767], ["N", 0.6667, 0.6667, 0.4767], ["N", 0.8333, 1.0, 0.4767], ["N", 0.6667, 0.1667, 0.4767], ["N", 0.8333, 0.5, 0.4767], ["N", 0.0, 0.8333, 0.4767], ["N", 1.0, 0.3333, 0.4767], ["Ga", 0.1667, 0.6667, 0.4347], ["Ga", 0.3333, 1.0, 0.4347], ["Ga", 0.1667, 0.1667, 0.4347], ["Ga", 0.3333, 0.5, 0.4347], ["Ga", 0.5, 0.8333, 0.4347], ["Ga", 0.5, 0.3333, 0.4347], ["Ga", 0.6667, 0.6667, 0.4347], ["Ga", 0.8333, 1.0, 0.4347], ["Ga", 0.6667, 0.1667, 0.4347], ["Ga", 0.8333, 0.5, 0.4347], ["Ga", 0.0, 0.8333, 0.4347], ["Ga", 1.0, 0.3333, 0.4347], ["N", 0.0, 0.5, 0.4209], ["N", 0.1667, 0.8333, 0.4209], ["N", 0.0, 0.0, 0.4209], ["N", 0.1667, 0.3333, 0.4209], ["N", 0.3333, 0.6667, 0.4209], ["N", 0.3333, 0.1667, 0.4209], ["N", 0.5, 0.5, 0.4209], ["N", 0.6667, 0.8333, 0.4209], ["N", 0.5, 0.0, 0.4209], ["N", 0.6667, 0.3333, 0.4209], ["N", 0.8333, 0.6667, 0.4209], ["N", 0.8333, 0.1667, 0.4209], ["Ga", 0.0, 0.5, 0.379], ["Ga", 0.1667, 0.8333, 0.379], ["Ga", 0.0, 0.0, 0.379], ["Ga", 0.1667, 0.3333, 0.379], ["Ga", 0.3333, 0.6667, 0.379], ["Ga", 0.3333, 0.1667, 0.379], ["Ga", 0.5, 0.5, 0.379], ["Ga", 0.6667, 0.8333, 0.379], ["Ga", 0.5, 0.0, 0.379], ["Ga", 0.6667, 0.3333, 0.379], ["Ga", 0.8333, 0.6667, 0.379], ["Ga", 0.8333, 0.1667, 0.379], ["N", 0.1667, 0.6667, 0.3652], ["N", 0.3333, 1.0, 0.3652], ["N", 0.1667, 0.1667, 0.3652], ["N", 0.3333, 0.5, 0.3652], ["N", 0.5, 0.8333, 0.3652], ["N", 0.5, 0.3333, 0.3652], ["N", 0.6667, 0.6667, 0.3652], ["N", 0.8333, 1.0, 0.3652], ["N", 0.6667, 0.1667, 0.3652], ["N", 0.8333, 0.5, 0.3652], ["N", 0.0, 0.8333, 0.3652], ["N", 1.0, 0.3333, 0.3652], ["H", 0.3333, 1.0, 0.3434], ["H", 0.1667, 0.1667, 0.3434], ["H", 0.3333, 0.5, 0.3434], ["H", 0.5, 0.8333, 0.3434], ["H", 0.6667, 0.6667, 0.3434], ["H", 0.6667, 0.1667, 0.3434], ["H", 0.8333, 0.5, 0.3434], ["H", 0.0, 0.8333, 0.3434], ["H", 1.0, 0.3333, 0.3434], ["Ga", 0.0014, 0.503, 0.002], ["Ga", 0.1644, 0.8339, 0.9988], ["Ga", 0.9992, 0.9983, 0.9988], ["Ga", 0.1659, 0.3327, 0.9985], ["Ga", 0.3361, 0.6624, 0.0001], ["Ga", 0.333, 0.1635, 0.9968], ["Ga", 0.4989, 0.4971, 0.998], ["Ga", 0.6649, 0.8472, 0.9981], ["Ga", 0.5122, 0.9924, 0.9991], ["Ga", 0.6677, 0.3325, 0.0015], ["Ga", 0.8324, 0.6657, 0.0025], ["Ga", 0.8357, 0.1679, 0.0038], ["N", 0.1699, 0.6689, 0.0132], ["N", 0.3397, 0.9979, 0.0107], ["N", 0.1677, 0.166, 0.013], ["N", 0.334, 0.4955, 0.0133], ["N", 0.4963, 0.8265, 0.016], ["N", 0.5002, 0.3326, 0.013], ["N", 0.6641, 0.6716, 0.0107], ["N", 0.8341, 0.0002, 0.0144], ["N", 0.6656, 0.1648, 0.0142], ["N", 0.8335, 0.5, 0.0155], ["N", 0.0001, 0.8322, 0.0144], ["N", 0.003, 0.3371, 0.0152], ["Ga", 0.1679, 0.6679, 0.0554], ["Ga", 0.3347, 0.0001, 0.0542], ["Ga", 0.1669, 0.1669, 0.0547], ["Ga", 0.3331, 0.4989, 0.0552], ["Ga", 0.4994, 0.8325, 0.0566], ["Ga", 0.499, 0.333, 0.055], ["Ga", 0.6651, 0.6676, 0.0546], ["Ga", 0.8336, 0.9989, 0.0559], ["Ga", 0.6655, 0.166, 0.0561], ["Ga", 0.8336, 0.4998, 0.0567], ["Ga", 0.0007, 0.8341, 0.0558], ["Ga", 0.0016, 0.3344, 0.0564], ["N", 0.0, 0.5, 0.0694], ["N", 0.1667, 0.8333, 0.0694], ["N", 0.0, 0.0, 0.0694], ["N", 0.1667, 0.3333, 0.0694], ["N", 0.3333, 0.6667, 0.0694], ["N", 0.3333, 0.1667, 0.0694], ["N", 0.5, 0.5, 0.0694], ["N", 0.6667, 0.8333, 0.0694], ["N", 0.5, 0.0, 0.0694], ["N", 0.6667, 0.3333, 0.0694], ["N", 0.8333, 0.6667, 0.0694], ["N", 0.8333, 0.1667, 0.0694], ["Ga", 0.0, 0.5, 0.1114], ["Ga", 0.1667, 0.8333, 0.1114], ["Ga", 0.0, 0.0, 0.1114], ["Ga", 0.1667, 0.3333, 0.1114], ["Ga", 0.3333, 0.6667, 0.1114], ["Ga", 0.3333, 0.1667, 0.1114], ["Ga", 0.5, 0.5, 0.1114], ["Ga", 0.6667, 0.8333, 0.1114], ["Ga", 0.5, 0.0, 0.1114], ["Ga", 0.6667, 0.3333, 0.1114], ["Ga", 0.8333, 0.6667, 0.1114], ["Ga", 0.8333, 0.1667, 0.1114], ["N", 0.1667, 0.6667, 0.1251], ["N", 0.3333, 1.0, 0.1251], ["N", 0.1667, 0.1667, 0.1251], ["N", 0.3333, 0.5, 0.1251], ["N", 0.5, 0.8333, 0.1251], ["N", 0.5, 0.3333, 0.1251], ["N", 0.6667, 0.6667, 0.1251], ["N", 0.8333, 1.0, 0.1251], ["N", 0.6667, 0.1667, 0.1251], ["N", 0.8333, 0.5, 0.1251], ["N", 0.0, 0.8333, 0.1251], ["N", 1.0, 0.3333, 0.1251], ["Ga", 0.1667, 0.6667, 0.1671], ["Ga", 0.3333, 1.0, 0.1671], ["Ga", 0.1667, 0.1667, 0.1671], ["Ga", 0.3333, 0.5, 0.1671], ["Ga", 0.5, 0.8333, 0.1671], ["Ga", 0.5, 0.3333, 0.1671], ["Ga", 0.6667, 0.6667, 0.1671], ["Ga", 0.8333, 1.0, 0.1671], ["Ga", 0.6667, 0.1667, 0.1671], ["Ga", 0.8333, 0.5, 0.1671], ["Ga", 0.0, 0.8333, 0.1671], ["Ga", 1.0, 0.3333, 0.1671], ["N", 0.0, 0.5, 0.1808], ["N", 0.1667, 0.8333, 0.1808], ["N", 0.0, 0.0, 0.1808], ["N", 0.1667, 0.3333, 0.1808], ["N", 0.3333, 0.6667, 0.1808], ["N", 0.3333, 0.1667, 0.1808], ["N", 0.5, 0.5, 0.1808], ["N", 0.6667, 0.8333, 0.1808], ["N", 0.5, 0.0, 0.1808], ["N", 0.6667, 0.3333, 0.1808], ["N", 0.8333, 0.6667, 0.1808], ["N", 0.8333, 0.1667, 0.1808], ["Ga", 0.0, 0.5, 0.2228], ["Ga", 0.1667, 0.8333, 0.2228], ["Ga", 0.0, 0.0, 0.2228], ["Ga", 0.1667, 0.3333, 0.2228], ["Ga", 0.3333, 0.6667, 0.2228], ["Ga", 0.3333, 0.1667, 0.2228], ["Ga", 0.5, 0.5, 0.2228], ["Ga", 0.6667, 0.8333, 0.2228], ["Ga", 0.5, 0.0, 0.2228], ["Ga", 0.6667, 0.3333, 0.2228], ["Ga", 0.8333, 0.6667, 0.2228], ["Ga", 0.8333, 0.1667, 0.2228], ["N", 0.1667, 0.6667, 0.2366], ["N", 0.3333, 1.0, 0.2366], ["N", 0.1667, 0.1667, 0.2366], ["N", 0.3333, 0.5, 0.2366], ["N", 0.5, 0.8333, 0.2366], ["N", 0.5, 0.3333, 0.2366], ["N", 0.6667, 0.6667, 0.2366], ["N", 0.8333, 1.0, 0.2366], ["N", 0.6667, 0.1667, 0.2366], ["N", 0.8333, 0.5, 0.2366], ["N", 0.0, 0.8333, 0.2366], ["N", 1.0, 0.3333, 0.2366], ["H", 0.3333, 1.0, 0.2584], ["H", 0.1667, 0.1667, 0.2584], ["H", 0.3333, 0.5, 0.2584], ["H", 0.5, 0.8333, 0.2584], ["H", 0.6667, 0.6667, 0.2584], ["H", 0.6667, 0.1667, 0.2584], ["H", 0.8333, 0.5, 0.2584], ["H", 0.0, 0.8333, 0.2584], ["H", 1.0, 0.3333, 0.2584], ["Si", 0.6367, 0.6832, 0.8169], ["O", 0.1971, 0.6574, 0.8483], ["O", 0.0737, 0.3315, 0.7629], ["Sc", 0.9573, 0.8131, 0.9393], ["O", 0.215, 0.484, 0.6826], ["O", 0.5891, 0.7481, 0.6811], ["N", 0.6638, 0.4644, 0.7425], ["O", 0.4442, 0.9546, 0.6379], ["O", 0.6273, 0.5734, 0.793], ["Si", 0.8258, 0.0343, 0.652], ["O", 0.5415, 0.7608, 0.9173], ["O", 0.4551, 0.5759, 0.7167], ["Si", 0.9998, 0.7283, 0.7985], ["Si", 0.6917, 0.2314, 0.7917], ["Si", 0.3076, 0.8316, 0.7048], ["Sc", 0.7734, 0.0816, 0.929], ["O", 0.4846, 0.4734, 0.9571], ["N", 0.818, 0.6428, 0.6439], ["O", 0.6207, 0.4492, 0.6879], ["Sc", 0.7007, 0.319, 0.8925], ["Sc", 0.309, 0.5563, 0.8517], ["Si", 0.2056, 0.9626, 0.798], ["Si", 0.1672, 0.3172, 0.6762], ["O", 0.9469, 0.0694, 0.9083], ["N", 0.8329, 0.777, 0.9001], ["O", 0.8532, 0.2006, 0.9647], ["Si", 0.5447, 0.746, 0.7155], ["O", 0.8415, 0.1017, 0.7604], ["O", 0.1659, 0.8535, 0.6406], ["O", 0.3127, 0.3327, 0.9172], ["N", 0.2428, 0.6162, 0.9012], ["N", 0.1982, 0.4411, 0.813], ["N", 0.0243, 0.5195, 0.6457], ["Sc", 0.4239, 0.0488, 0.9082], ["N", 0.1708, 0.7909, 0.7909], ["O", 0.1681, 0.3129, 0.6419], ["N", 0.3799, 0.91, 0.8755], ["Si", 0.4865, 0.8202, 0.9442], ["O", 0.8807, 0.6234, 0.777], ["Sc", 0.8549, 0.186, 0.7172], ["O", 0.3435, 0.4235, 0.7661], ["N", 0.0782, 0.3715, 0.8596], ["O", 0.0234, 0.2298, 0.6934], ["O", 0.391, 0.892, 0.9348], ["O", 0.9509, 0.008, 0.6431], ["O", 0.6251, 0.1455, 0.7619], ["O", 0.316, 0.3304, 0.6875], ["Sc", 0.4504, 0.4075, 0.7347], ["N", 0.3638, 0.9919, 0.6882], ["Si", 0.2411, 0.7484, 0.8788], ["Sc", 0.547, 0.91, 0.6702], ["N", 0.993, 0.1563, 0.8124], ["Sc", 0.8907, 0.9504, 0.8256], ["N", 0.1822, 0.7047, 0.6859], ["Si", 0.8324, 0.493, 0.9498], ["N", 0.1369, 0.3379, 0.9578], ["O", 0.2583, 0.839, 0.7382], ["O", 0.5279, 0.4956, 0.6415], ["Si", 0.1885, 0.066, 0.8568], ["N", 0.9895, 0.4956, 0.9595], ["O", 0.9649, 0.652, 0.8292], ["O", 0.2214, 0.235, 0.8494], ["Si", 0.2252, 0.4552, 0.7764], ["Si", 0.9895, 0.3418, 0.9512], ["N", 0.34, 0.1363, 0.6429], ["O", 0.8682, 0.3045, 0.7952], ["Sc", 0.9085, 0.6786, 0.8701], ["O", 0.5288, 0.318, 0.915], ["O", 0.6794, 0.9132, 0.6367], ["Si", 0.8997, 0.9422, 0.8855], ["Sc", 0.0118, 0.4831, 0.83], ["Si", 0.7466, 0.4528, 0.7126], ["Sc", 0.4401, 0.2328, 0.6794], ["Si", 0.6736, 0.4944, 0.6532], ["O", 0.1255, 0.8093, 0.9593], ["N", 0.6222, 0.9374, 0.9647], ["O", 0.6419, 0.1305, 0.9094], ["O", 0.4507, 0.5272, 0.8816], ["O", 0.6539, 0.8189, 0.7411], ["N", 0.3542, 0.6691, 0.9594], ["Si", 0.3188, 0.9809, 0.6526], ["Sc", 0.3633, 0.5422, 0.9241], ["O", 0.6784, 0.37, 0.796], ["O", 0.6971, 0.3572, 0.9624], ["N", 0.9847, 0.9812, 0.9592], ["N", 0.2692, 0.0295, 0.8304], ["O", 0.0927, 0.7328, 0.8926], ["Si", 0.9484, 0.2178, 0.7831], ["Sc", 0.426, 0.0701, 0.7432], ["O", 0.4381, 0.8649, 0.7769], ["O", 0.2366, 0.6033, 0.7656], ["O", 0.7399, 0.6911, 0.8435], ["N", 0.324, 0.1715, 0.9567], ["Sc", 0.0282, 0.4596, 0.891], ["N", 0.7811, 0.3165, 0.7052], ["Si", 0.7124, 0.5076, 0.7763], ["O", 0.8473, 0.1832, 0.6384], ["Sc", 0.4307, 0.5521, 0.6722], ["O", 0.8359, 0.6351, 0.9624], ["O", 0.3312, 0.6489, 0.643], ["O", 0.535, 0.2375, 0.8653], ["Sc", 0.6397, 0.931, 0.7715], ["O", 0.8825, 0.5924, 0.7012], ["O", 0.4273, 0.2213, 0.723], ["Sc", 0.1968, 0.6976, 0.9405], ["Si", 0.1162, 0.2885, 0.8334], ["Si", 0.183, 0.5905, 0.6631], ["O", 0.8326, 0.5018, 0.9151], ["O", 0.8758, 0.4512, 0.8646], ["Sc", 0.6342, 0.7267, 0.8802], ["O", 0.2716, 0.1017, 0.8878], ["N", 0.6696, 0.3426, 0.6435], ["O", 0.2982, 0.0645, 0.773], ["O", 0.4979, 0.6622, 0.8328], ["Sc", 0.8377, 0.3386, 0.6619], ["Sc", 0.1285, 0.1586, 0.9382], ["Sc", 0.9961, 0.6926, 0.668], ["O", 0.9302, 0.3009, 0.918], ["Sc", 0.4079, 0.3194, 0.8798], ["O", 0.7105, 0.8416, 0.8024], ["Sc", 0.4621, 0.0568, 0.8426], ["Si", 0.2768, 0.7656, 0.7683], ["N", 0.0166, 0.9545, 0.8601], ["Si", 0.427, 0.323, 0.9404], ["O", 0.7692, 0.9315, 0.8659], ["O", 0.7595, 0.0395, 0.6837], ["O", 0.0227, 0.8912, 0.8], ["O", 0.6248, 0.1144, 0.8164], ["N", 0.4613, 0.8372, 0.7106]]}, "definitions": "The barrier for holes is the channel's valence edge less the insulator's, and that for electrons is the insulator's conduction edge less the channel's. By our own rule, the glass's valence edge passes over one filled level for every 20 anions, which in oxides usually puts it 0.2 to 0.7 eV under the highest, and with nitrogen can put it further. Its conduction edge passes over up to as many empty levels that are spread over fewer than ten atoms.", "run_times": ["r²SCAN and HSE06 on the channel's crystal (4 atoms): 11 s on 16 vCPUs (Intel Xeon).", "melt, quench and vibrations of the glass with PET-MAD, 6 runs (116 atoms): 2,148 to 4,333 s each on 4 vCPUs (AMD EPYC).", "r²SCAN relaxation of the glass in the DFT code, 6 runs (116 atoms): 137 to 401 s each on 16 vCPUs (AMD EPYC, Intel Xeon).", "levels of the glass in the DFT code, once with HSE06 and twice with dielectric-dependent PBE0, 6 runs (116 atoms): 233 to 393 s each on 16 vCPUs (AMD EPYC, Intel Xeon).", "melt and quench of the insulator on the channel with PET-MAD, 10 runs (297 atoms): 944 to 4,767 s each on 16 vCPUs (AMD EPYC, Intel Xeon).", "r²SCAN relaxation of the stack in the DFT code, 10 runs (387 atoms): 344 to 1,534 s each on 16 vCPUs (AMD EPYC, Intel Xeon)."]}